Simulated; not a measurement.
{"formula": "KBa4Cl10", "space_group": "C2/m", "property": "effective masses", "method": {"name": "r²SCAN+rVV10 without spin–orbit coupling or phonons, as the bare bands' conductivity masses, averaged over each edge's carriers at 300 K", "program": "The DFT code and BoltzTraP2 26.3.1"}, "notes": ["A carrier's mass is the harmonic mean over directions.", "The distance to the next band is the least at one k-point, among the states within 0.1 eV of the edge.", "A density-of-states mass is that of one band with both spins which would hold as many carriers.", "The moments are held in their order, which a real crystal may have lost at 300 K. Another order, even of nearly the same energy, can halve or double a heavy mass.", "Values are capped at 50 mₑ. A heavier mass is only rough, and the interpolation's noise can make it far too light.", "Coordinates of k are in the reciprocal axes of the conventional cell.", "The remaining notes are on the crystal's structure and ground state.", "Where the moments lie on non-metals, the gap in r²SCAN+rVV10 can be far narrower than a hybrid functional's.", "r²SCAN+rVV10 can choose the wrong magnetic order, or give one to a crystal that really has none."], "caution": "Some of these results are doubtful; see the notes after them.", "values": {"electron_mass_mₑ": "over 50", "electron_masses_by_direction_mₑ": {"along a": 25, "along b": "over 50", "normal to the ab plane": "over 50"}, "electron_density_of_states_mass_mₑ": 8.0, "effective_density_of_conduction_states_at_300_K_per_cm3": 5.6e+20, "conduction_bottom_at": "zone-boundary point k = (0, 0, 0.5)", "distance_to_the_next_conduction_band_of_its_spin_eV": 4.61, "distance_to_the_conduction_bottom_of_the_other_spin_eV": 4.69, "hole_mass_mₑ": 30, "hole_masses_by_direction_mₑ": {"at 4° from a": 15, "along b": 37, "at 4° from the normal to the ab plane": "over 50"}, "hole_density_of_states_mass_mₑ": 5.3, "effective_density_of_valence_states_at_300_K_per_cm3": 3.1e+20, "valence_top_at": "zone-boundary point k = (1, 0, 0)", "distance_to_the_next_valence_band_of_its_spin_eV": 0.34, "distance_to_the_valence_top_of_the_other_spin_eV": 0.29}, "structure": {"cell": {"a": 8.786, "b": 5.286, "c": 20.655, "beta": 93.88}, "sites": [["K", "2a", 0, 0, 0], ["Ba", "4i", 0.1806, 0, 0.6017], ["Ba", "4i", 0.458, 0, 0.1952], ["Cl", "4i", 0.1132, 0, 0.1451], ["Cl", "4i", 0.1633, 0, 0.4488], ["Cl", "4i", 0.1978, 0, 0.7543], ["Cl", "4i", 0.3795, 0, 0.0406], ["Cl", "4i", 0.4754, 0, 0.3477]], "relaxed_in": "r²SCAN+rVV10", "starting_structure": "a calculated one from the Alexandria database"}, "ground_state": {"method": "r²SCAN+rVV10", "program": "dft", "energy_above_hull_meV_per_atom": 67, "magnetic_order": "ferromagnetic", "kind_of_order_is_decided_in_this_method": false}, "notes_on_the_results": {"notes": ["Electrons, whose edge lies at the zone-boundary point k = (0, 0, 0.5): 25.1 mₑ along a, 66 along b and over 100000 normal to the ab plane, with a harmonic mean of 55. Their density-of-states mass, that of one band with both spins which would hold as many carriers as all their valleys do, is 7.96 mₑ. At the edge's own wavevector, the next band of its spin lies 4.87 eV higher. Among the states within 0.1 eV of the edge, that vertical distance falls to about 4.61 eV. The other spin's edge lies about 4.69 eV higher.", "Holes, whose edge lies at the zone-boundary point k = (1, 0, 0): 14.8 mₑ at 4° from a, 37.2 along b and 160 at 4° from the normal to the ab plane, with a harmonic mean of 29.8. Their density-of-states mass, that of one band with both spins which would hold as many carriers as all their valleys do, is 5.29 mₑ. At the edge's own wavevector, the next band of its spin lies 0.48 eV lower. Among the states within 0.1 eV of the edge, that vertical distance falls to about 0.34 eV. The other spin's edge lies about 0.29 eV lower.", "The gap of these bands, 0.98 eV, is well under HSE06's, 1.85, so their edges may be other states than the real ones, or have other shapes.", "A check of the slopes at some points suggests that the interpolation makes the holes about 8% too heavy.", "The remaining notes are on the crystal's structure and ground state.", "The crystal's relaxation began in space group R-3m with 15 atoms in the primitive cell, and didn't keep that symmetry.", "The magnetic order is undecided, since the lowest states are too close to rank with confidence."], "on_the_method": {"known_error": "We have no test on magnets or on bands as narrow as its electrons' and holes', whose masses depend strongly on the functional, and whose real carriers often hop as small polarons."}}, "run_times": {"this_property": ["r²SCAN+rVV10 single point with band energies, 5 runs (15 atoms, 96 k-points, spin-polarised): from 30 s (bands at 5 k-points) to 79 s (bands at 320 k-points) on 16 vCPUs (Intel Xeon), summing to 4.2 min.", "BoltzTraP2, band interpolation and Boltzmann transport (15 atoms, 7 bands, 56 irreducible k-points): 4 s on 4 vCPUs (Intel Xeon).", "Together these used 67 vCPU-minutes."]}}